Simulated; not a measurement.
{"formula": "Ba2U2O7", "space_group": "Imma", "property": "electric field gradients and quadrupole couplings", "method": {"name": "r²SCAN+U (U = 1 eV on uranium)", "program": "dft", "known_error": "In our tests on 74 crystals, none a known magnet or with a U, 83 quadrupole couplings lay typically 10% from the measured ones, but small ones can be far off, and in four salts with nearly degenerate d orbitals Fe's Mössbauer splittings were mostly 1.6 to 3 times too large."}, "notes": ["The gradients are for atoms at rest. Vzz is the tensor's principal value of largest size. A coupling is the size of eQVzz/h, for the isotope's tabulated quadrupole moment Q (Stone, IAEA, INDC(NDS)-0833, 2021). A site's number counts its element's sites in the structure's order.", "Spin–orbit coupling is left out, which can move the gradients at and beside U. In our tests it moved some heavy elements' by next to nothing, and Bi's in Bi₂Se₃ by over half.", "The gradients are those of the magnetic state, whose order, uneven filling of the orbitals or slight distortion can give a site a gradient or an asymmetry that the structure's symmetry forbids. Where it makes a site's atoms differ, the largest is given. An NQR line leaves out the hyperfine field of that order, which would split it.", "The remaining notes are on the crystal's structure and ground state.", "The ground state's moments on uranium are the spins alone, without the orbital moments that spin–orbit coupling brings. The real moments on uranium, and their order, may be quite different, or they may vanish.", "In our tests on UO₂, CeO₂ and CeF₃, the gap in r²SCAN+U was about 1 to 3 eV too narrow (against the measured gaps in Chen and Kaltsoyannis, J. Phys. Chem. C 126, 11426, 2022; Lukens et al., Chemical Science, 2023; and Itoh et al., Journal of Luminescence, 2009).", "With spin–orbit coupling a gap in r²SCAN+U is usually too narrow, so it needn't be nearer the real one than the gap without.", "r²SCAN+U can choose the wrong magnetic order, or give one to a crystal that really has none."], "caution": "Some of these results are doubtful; see the notes after them.", "structure": {"cell": {"a": 8.188, "b": 11.339, "c": 8.224}, "sites": [["Ba", "4a", 0, 0, 0], ["Ba", "4c", 0.25, 0.25, 0.25], ["U", "4b", 0, 0, 0.5], ["U", "4d", 0.25, 0.25, 0.75], ["O", "4e", 0, 0.25, 0.8391], ["O", "8h", 0, 0.0933, 0.2844], ["O", "16j", 0.2046, 0.119, 0.567]], "relaxed_in": "r²SCAN+U (U = 1 eV on uranium)", "starting_structure": "a calculated one from the Materials Project"}, "values": {"sites": {"Ba1": {"Vzz_1e21_V_per_m2": 13.5, "asymmetry": 0.83, "isotope": "137Ba", "quadrupole_coupling_size_MHz": 77.2, "highest_NQR_line_MHz": 42.8}, "Ba2": {"Vzz_1e21_V_per_m2": 14.9, "asymmetry": 0.44, "isotope": "137Ba", "quadrupole_coupling_size_MHz": 85.3, "highest_NQR_line_MHz": 44.0}, "U1": {"Vzz_1e21_V_per_m2": null}, "U2": {"Vzz_1e21_V_per_m2": null}, "O1": {"Vzz_1e21_V_per_m2": -0.25, "asymmetry": 0.83, "Vzz_axis": "along a", "isotope": "17O", "quadrupole_coupling_size_MHz": 0.157, "highest_NQR_line_MHz": 0.043}, "O2": {"Vzz_1e21_V_per_m2": 1.32, "asymmetry": 0.46, "Vzz_axis": "at 22° to its shortest bond (to U)", "isotope": "17O", "quadrupole_coupling_size_MHz": 0.819, "highest_NQR_line_MHz": 0.237}, "O3": {"Vzz_1e21_V_per_m2": -1.09, "asymmetry": 0.17, "Vzz_axis": "at 88° to its shortest bond (to U)", "isotope": "17O", "quadrupole_coupling_size_MHz": 0.677, "highest_NQR_line_MHz": 0.202}}}, "ground_state": {"method": "r²SCAN+U", "program": "dft", "energy_above_hull_meV_per_atom": 0, "magnetic_order": "ferrimagnetic", "kind_of_order_is_decided_in_this_method": false}, "notes_on_the_results": {"notes": ["In 10²¹ V/m², Vzz comes out as +48.1 (asymmetry 0.10) at U1 and −26.3 (asymmetry 0.51) at U2. That isn't given as a value, since the f shell may be partly filled, and this calculation can't be relied on for which of its orbitals are filled.", "By Löwdin's projections, O1's p orbital along the axis of Vzz holds 1.55 electrons, and the two across it 1.63 each on average; O2's p orbital along the axis of Vzz holds 1.57 electrons, and the two across it 1.63 each on average; O3's p orbital along the axis of Vzz holds 1.65 electrons, and the two across it 1.58 each on average. These counts move charge from anions to cations, so they compare only between sites with like neighbours, and to about 0.03 electron. In our tests an imbalance of under 0.2 electron followed the gradient poorly.", "Where the asymmetry is near 1, Vzz's sign and axis say little.", "The remaining notes are on the crystal's structure and ground state.", "The magnetic order is undecided, since the lowest states are too close to rank with confidence. Its opposed U moments are equal, as in an antiferromagnet, and it counts as ferrimagnetic only because no symmetry relates their sites.", "The electrons with a U may settle in several states, and this is the lowest that a search found in this cell."]}, "run_times": {"this_property": ["r²SCAN+U single point with electric field gradients (22 atoms, 5×5×5 k-mesh, spin-polarised): 65 s on 16 vCPUs (AMD EPYC).", "r²SCAN+U single point (22 atoms, 5×5×5 k-mesh, spin-polarised): 68 s on 16 vCPUs (AMD EPYC).", "Together these used 35 vCPU-minutes."]}}